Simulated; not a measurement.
{"material": "amorphous Si₁₉Ge₁₆Se₆₅", "family": "infrared chalcogenide glasses", "design": {"base": "Se", "second": "Si", "second_percent": 19, "third": "Ge", "third_percent": 16, "fourth": null, "fourth_percent": 0}, "nominal_atomic_percent": {"Ge": 16.0, "Se": 65.0, "Si": 19.0}, "method": "One cell of this glass, which learned potentials quenched from the melt and DFT then relaxed. One cell's values scatter about the glass's. The melts were cooled under a load, which was chosen to bring six trial glasses near their measured densities. So fast a quench leaves more disorder than a real glass has, and the composition may really crystallise or unmix. VASP then calculated the cells in r²SCAN+rVV10 at one k-point, without spin. A cell counts as relaxed if no force is over 0.15 eV/Å. A learned potential proposes how the ions follow a strain or a field, and directions in which it slides are pinned. That can leave one cell's modulus a fifth too high. The moduli are Voigt's averages, an upper bound. Neighbours are counted within 0.4 Å of the sum of their covalent radii but not across four-membered rings, and their means are over the atoms. The mean bond length averages each kind of bond's median. The formation energy is from the elements' crystals and molecules, whose runs had their own cutoff and k-meshes, with no correction. The electrons' responses are plain r²SCAN's. The spectrum is of independent electrons on a finer mesh, with the empty bands raised by HSE06's shift. Tauc's line is fitted where α is 100,000 to 400,000 per cm. The index is at 1550 nm, from that spectrum alone. The index leaves out the defects' absorption, below the Tauc gap or under 0.25 eV in r²SCAN. A nearly gapless cell's index can be a fifth from the others'.", "check_against_measurements": {"summary": "Against measurements on chalcogenide films and glasses, this method's mean error, and its root-mean-square error in a change, were: density 3% low and 4% (32 cases, and 1 with no value); Young's modulus 14% low and 20% (32 cases); index 7% high and 11% (18 cases); dielectric constant κ 4% high and 24% (8 cases, and 2 with no value); Tauc gap 22% low and 29% (27 cases). Over amorphous materials of all sorts, they were 1% high and 2% for 50 bond lengths, and 1% high and 13% for 53 coordination numbers. Between like materials the Tauc gap did no better than predicting no change. There were too few cases to judge dielectric constant κ. No formation energy or thermal conductivity was compared.", "properties": {"density": {"bar": "met", "least_change_taken_as_resolved": "10%"}, "Young's modulus": {"bar": "missed, with an error in a change of 20%, against a bar of 13% and 44% for predicting no change", "least_change_taken_as_resolved": "22%"}, "refractive index": {"bar": "missed, with an error in a change of 11%, against a bar of 3.5% and 22% for predicting no change", "least_change_taken_as_resolved": "13%"}, "mean bond length": {"bar": "missed, with an error in a change of 2.7% among films, against a bar of 2% and 22% for predicting no change", "least_change_taken_as_resolved": "4%"}, "mean coordination number": {"bar": "missed, with an error in a change of 13% (15% among films), against a bar of 10% and 69% for predicting no change", "least_change_taken_as_resolved": "17%"}}, "failed": {"Tauc gap, between like materials": "an error in a change of 29%, against a bar of 9% and 24% for predicting no change"}}, "atoms_in_the_cell": {"Ge": 16, "Se": 65, "Si": 19}, "density_g_per_cm3": 3.612, "mean_coordination": 2.68, "mean_bond_length_angstrom": 2.331, "formation_energy_ev_per_atom": -0.305, "static_dielectric_constant": 7.905, "refractive_index": 2.248, "tauc_gap_ev": 2.049, "electronic_dielectric_constant": 5.241, "hse06_gap_between_levels_at_gamma_ev": 1.093, "failures": ["It gave no elastic constants. They came out unstable, which this method's noise can cause."], "structure_from_the_learned_potential": {"cubic_cell_side_angstrom": 14.655, "positions_angstrom": {"Ge": [[4.744, 8.316, 11.309], [3.986, 13.249, 6.919], [8.282, 8.186, 4.653], [10.457, 7.187, 9.426], [11.107, 4.296, 11.431], [2.128, 14.255, 14.523], [3.657, 11.219, 9.338], [6.05, 13.402, 9.918], [9.803, 4.501, 5.345], [6.802, 2.533, 10.008], [4.494, 1.07, 3.025], [9.815, 11.461, 6.314], [12.909, 11.409, 6.545], [7.483, 7.448, 10.254], [12.748, 5.939, 7.041], [1.885, 9.817, 11.567]], "Se": [[6.591, 7.37, 12.447], [8.483, 13.409, 6.057], [4.18, 6.278, 1.209], [0.32, 11.89, 3.234], [3.696, 4.145, 13.006], [6.53, 0.631, 8.208], [1.641, 8.594, 1.578], [4.547, 13.629, 14.367], [14.448, 9.652, 6.256], [0.257, 5.182, 12.242], [8.183, 6.148, 5.902], [13.792, 8.488, 13.207], [7.746, 10.023, 0.428], [4.418, 1.887, 5.264], [10.722, 4.432, 3.166], [0.768, 2.622, 6.18], [10.426, 7.466, 14.211], [8.174, 9.727, 6.457], [1.885, 1.669, 11.365], [3.916, 10.861, 2.17], [5.762, 1.274, 11.911], [9.219, 9.065, 10.151], [8.611, 2.45, 5.223], [2.774, 13.361, 9.182], [6.111, 8.539, 3.697], [3.011, 5.311, 6.271], [11.246, 11.526, 8.235], [14.541, 5.522, 8.542], [10.079, 8.467, 3.148], [7.78, 6.253, 1.146], [8.549, 12.796, 9.875], [4.947, 2.482, 1.176], [5.967, 13.867, 3.172], [11.604, 4.061, 13.865], [12.743, 9.496, 1.717], [11.473, 7.883, 7.371], [2.075, 3.767, 3.001], [0.358, 2.669, 14.631], [12.164, 6.48, 10.844], [10.367, 1.017, 8.184], [1.037, 11.958, 14.451], [11.309, 4.06, 7.139], [5.777, 4.785, 3.937], [8.768, 1.477, 1.556], [4.455, 10.741, 11.625], [11.554, 0.687, 3.552], [11.084, 11.055, 13.32], [12.671, 2.731, 10.281], [2.499, 14.388, 2.611], [8.697, 5.544, 9.481], [11.81, 13.789, 11.204], [2.747, 7.539, 12.158], [5.61, 11.585, 8.036], [3.127, 11.154, 5.772], [14.475, 13.185, 6.468], [2.223, 9.447, 9.036], [14.054, 5.985, 5.073], [8.446, 13.326, 13.45], [14.064, 5.884, 1.346], [11.871, 0.036, 14.589], [11.476, 11.336, 4.66], [9.468, 1.644, 11.919], [5.459, 7.9, 9.085], [9.794, 12.434, 2.132], [4.575, 3.508, 9.383]], "Si": [[4.201, 4.309, 2.345], [11.084, 1.135, 10.346], [6.005, 6.583, 2.552], [4.286, 13.061, 1.858], [10.397, 14.431, 12.878], [0.785, 4.899, 6.557], [4.013, 2.58, 11.339], [10.458, 14.597, 1.708], [0.956, 11.467, 5.433], [2.655, 3.344, 5.152], [13.775, 4.555, 14.114], [14.262, 8.077, 0.756], [1.561, 3.383, 12.835], [1.676, 10.891, 1.663], [8.969, 8.179, 1.141], [8.589, 14.234, 8.192], [11.9, 9.19, 14.287], [9.918, 2.287, 3.357], [9.343, 11.631, 0.044]]}}, "structure_relaxed_by_dft": {"cubic_cell_side_angstrom": 14.642, "positions_angstrom": {"Ge": [[4.567, 7.28, 10.516], [3.286, 13.516, 7.92], [8.171, 8.217, 4.854], [10.656, 7.297, 9.319], [11.501, 4.744, 11.206], [2.346, 14.13, 14.427], [3.515, 10.594, 9.137], [6.138, 13.334, 10.306], [9.745, 4.582, 5.384], [6.987, 2.506, 10.199], [4.6, 1.01, 2.954], [9.805, 11.408, 6.522], [12.91, 11.529, 6.775], [7.631, 7.108, 10.264], [12.803, 6.077, 6.827], [1.548, 8.151, 9.556]], "Se": [[6.244, 6.711, 12.136], [8.601, 13.429, 6.203], [4.13, 6.29, 1.304], [0.203, 11.999, 3.37], [3.642, 4.298, 13.135], [6.516, 0.538, 8.522], [1.492, 8.6, 1.813], [4.692, 13.236, 14.345], [0.103, 10.041, 6.65], [0.343, 5.601, 12.319], [8.164, 6.171, 6.141], [13.758, 8.686, 13.358], [7.682, 10.208, 0.578], [4.403, 1.763, 5.222], [10.542, 4.511, 3.162], [0.765, 2.718, 6.078], [10.361, 7.64, 14.357], [7.979, 9.858, 6.564], [1.925, 2.121, 11.056], [3.805, 10.815, 2.514], [5.738, 1.51, 12.116], [9.225, 8.879, 10.305], [8.603, 2.501, 5.355], [1.854, 12.149, 9.505], [5.995, 8.499, 3.903], [3.12, 5.311, 6.076], [11.227, 11.516, 8.464], [14.601, 5.634, 8.362], [9.955, 8.486, 3.33], [7.648, 6.456, 1.126], [8.563, 12.664, 10.001], [5.124, 2.447, 1.126], [6.047, 13.774, 3.15], [11.447, 4.477, 13.568], [12.639, 9.615, 1.876], [11.476, 8.002, 7.196], [2.156, 3.609, 2.872], [0.149, 2.787, 14.332], [12.538, 6.804, 10.638], [10.257, 1.111, 8.367], [1.074, 11.936, 14.585], [11.473, 4.133, 6.966], [5.836, 4.71, 3.919], [8.772, 1.448, 1.688], [3.558, 9.359, 11.23], [11.58, 0.798, 3.729], [11.01, 11.182, 13.391], [12.616, 2.889, 10.225], [2.586, 14.386, 2.44], [9.356, 5.233, 9.768], [11.824, 13.992, 11.358], [2.685, 6.003, 10.032], [5.343, 11.88, 8.318], [3.097, 12.324, 5.718], [14.158, 13.529, 6.486], [3.149, 8.801, 7.652], [14.194, 6.212, 4.926], [8.467, 13.518, 13.639], [13.837, 5.914, 1.371], [11.955, 0.182, 0.118], [11.493, 11.097, 4.923], [9.456, 1.801, 12.138], [5.952, 7.583, 8.608], [9.96, 12.455, 2.279], [4.94, 3.725, 9.462]], "Si": [[4.287, 4.238, 2.291], [10.972, 1.283, 10.505], [5.952, 6.603, 2.646], [4.346, 12.915, 1.883], [10.444, 14.588, 13.086], [0.892, 5.001, 6.366], [4.106, 2.872, 11.37], [10.534, 14.638, 1.88], [0.921, 11.936, 5.569], [2.709, 3.291, 5.045], [13.698, 4.793, 14.014], [14.127, 8.162, 0.917], [1.516, 3.636, 12.702], [1.595, 10.924, 1.877], [8.874, 8.35, 1.281], [8.58, 14.172, 8.362], [11.847, 9.354, 14.409], [9.88, 2.326, 3.472], [9.333, 11.772, 0.199]]}}, "run_times": ["melt and quench on a learned NEP in LAMMPS, and an anneal on PET-MAD-S 1.6, 6 runs (100 atoms): 1,213 to 1,280 s each on 4 vCPUs (AMD EPYC).", "r²SCAN+rVV10 relaxation in VASP, 6 runs (100 atoms): 277 to 1,746 s each on 16 vCPUs (AMD EPYC, Intel Xeon).", "r²SCAN response to a field in VASP, 4 runs (100 atoms): 1,897 to 3,543 s each on 16 vCPUs (AMD EPYC).", "r²SCAN+rVV10 force constants in VASP, 4 runs (100 atoms): 544 to 1,170 s each on 16 vCPUs (AMD EPYC).", "r²SCAN+rVV10 elastic constants in VASP, 5 runs (100 atoms): 729 to 1,521 s each on 16 vCPUs (AMD EPYC, Intel Xeon).", "HSE06 levels in VASP, 4 runs (100 atoms): 163 to 357 s each on 16 vCPUs (AMD EPYC).", "r²SCAN optical spectrum in VASP, 4 runs (100 atoms): 421 to 674 s each on 16 vCPUs (AMD EPYC).", "r²SCAN+rVV10 elastic constants in VASP, with no result: 874 s on 16 vCPUs (Intel Xeon)."]}